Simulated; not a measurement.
{"film": "amorphous In–Ga–Zn oxide (In:Ga:Zn = 2:1:1)", "defect": "one added H", "method": "Plane-wave PAW DFT in VASP 6.6.1, with the potentials In_d, Ga_d_GW, Zn, O and H, at 450 eV, in a periodic amorphous cell of about 72 metal atoms, made self-consistent at the one k-point (¼, ¼, ¼). Each run begins with a rough one in PBEsol, which in a charged cell gives a BRMIX warning, as it starts from neutral atoms. Every run is a single point at a structure that r²SCAN relaxed in our DFT code, in a cell that a learned potential had quenched. A defect's structure is a minimum from a search about one site. It needn't be the lowest there, nor its charge the stable one. The cell has one defect for about 100 O, and a uniform background cancels any charge. Its O are matched to the perfect film's by the least movement, which also names any vacant site, and a distance from the defect is from the nearest of that site and its H. r²SCAN and LAK are meta-GGAs, and HSE06 is a screened hybrid. A quadrupole coupling, as NMR sees it, is C_Q = eQV_zz/h, where V_zz is the largest principal value in size of the electric field gradient at the nucleus, with the atoms at rest and no spin. η is that tensor's asymmetry, from 0 to 1, and near 1 the sign of C_Q means little. Q is 2.85783 for ²H, −25.58 for ¹⁷O, 772 for ¹¹⁵In, 107 for ⁷¹Ga and 122 for ⁶⁷Zn, in mb (Pyykkö, Mol. Phys. 116, 1328, 2018), the last good to 8%. The cores are frozen, so their polarisation is left out. The atoms described are any H, any hydroxyl's O, the nearest metal to any H on metal and, where electrons are trapped, the nearby metal or pair of metals whose spheres gain most s electrons in r²SCAN. Beside an H, those must also match the metals that hold the electrons in our DFT code. If that leaves no O or no metal, the most changed one is added, which is that within 4 Å whose 1s level the defect moves most, up or down. In, Ga and Zn count as bonded to O within 2.65, 2.35 and 2.5 Å, and to H within 2.45, 2.2 and 2.25, and H to O within 1.3.", "film's_making": "The film is modelled by 8 cubic, periodic and stoichiometric cells of 171 atoms, with no surface and no hydrogen of their own. A learned potential cooled each from a melt, at 10 K/ps from 1,900 to 700 K, at no pressure. r²SCAN relaxed the cells to zero pressure, though a cube keeps a shear stress of about 1 GPa, and aged them: it put a vacancy (neutral, and +2) or a proton at each O, or a hydride beside each metal atom, relaxed, undid that and relaxed again, and kept any form that was over 0.04 eV lower with no O–O or metal–metal bond. A wider search can still find lower ones. A sputtered or ALD film isn't made so, and its structure may differ.", "known_errors": "Against PySCF's r²SCAN with all electrons in 11 small molecules, the gradients at In, Ga and Zn were on average 10 to 12% too small with the usual potentials, and 2 to 4% with semicore ones, which free the next s and p shells. With either they were about 4% too small at O, and 3% too large at H. In four cells of amorphous InGaZnO₄, semicore potentials raised In's by 10%, Ga's by 9% and Zn's by 4%. No value here is corrected for that. In five defects' cells with the usual potentials, a cutoff of 600 eV or four k-points moved an element's in r²SCAN by under 1% on average. No larger cell was tried, and no second code has repeated a film.", "lab_check": "Against seven measured couplings of Zn, Ga and O in crystalline oxides and hydroxides, r²SCAN's median miss was 20%, which misses our bar of 15%, LAK's 20% and HSE06's 18%. r²SCAN's were 20 to 26% too small at three Ga, 43% at the one Zn, and up to 17% too large at three O. With semicore potentials, which we tried afterwards, its median miss was 18%. We found none at In or H, or in a film.", "series": "Quadrupole couplings: added H atoms in amorphous In–Ga–Zn oxide (In:Ga:Zn = 2:1:1)", "cell": {"name": "cell 3, site 115", "atoms_with_no_defect": "In36 Ga18 Zn18 O99", "side_Å": 13.0, "film's_density_g/cm³": 6.1}, "charge": "−1", "hydrogen_is": "a hydroxyl", "atoms_within_4_Å_of_the_defect_or_described_below,_by_their_numbers_in_this_cell,_xyz_in_Å": "H 171: 0.00 0.00 0.00; O 115: -0.41 0.55 -0.70; O 89: 0.56 -1.00 1.62; In 13: -1.12 -2.23 0.74; Zn 58: -2.42 0.87 -0.48; In 29: 0.14 2.62 -0.01; In 3: 0.06 -0.58 -2.56; O 111: -0.46 -2.30 -1.28; O 92: 2.04 1.67 0.63; Zn 65: 1.34 0.74 2.24; O 103: 2.02 -0.52 -1.81; O 154: -2.54 -0.45 0.97; O 132: -0.44 1.90 2.02; Zn 54: -1.84 0.49 2.49; Zn 66: 2.07 -2.27 1.11; In 0: 3.24 0.36 -0.44; O 165: -1.94 2.76 -0.72; O 75: 2.15 -3.09 -0.63; O 157: -0.97 0.88 -3.60; Zn 62: 0.38 -2.34 3.22", "about_this_form": ["In r²SCAN this form's highest filled level lies over the conduction edge or within 0.3 eV of it, so in a larger cell the band may take its electrons.", "Its H is bonded as at charge +1, and metals nearby trap the two further electrons. Except in Ga-rich films with no In, such forms nearly always lie over their site's form at +1 in HSE06, even with the Fermi level at the conduction edge."], "nuclei": [{"nucleus": "²H of atom 171", "is": "a hydroxyl's H", "neighbours_(and_how_many_O_each_metal_has)": "nearest O at 0.979 and 1.99 Å; its O has Zn at 2.05 Å (4 O), In at 2.23 Å (6 O), In at 2.25 Å (6 O)", "C_Q_MHz": {"r²SCAN": 0.25, "LAK": 0.249, "HSE06": 0.251}, "η": {"r²SCAN": 0.04, "LAK": 0.05, "HSE06": 0.04}}, {"nucleus": "¹⁷O of atom 115", "is": "a hydroxyl's O", "neighbours_(and_how_many_O_each_metal_has)": "Zn at 2.05 Å (4 O), In at 2.23 Å (6 O), In at 2.25 Å (6 O); H at 0.979 Å", "from_the_defect_Å": 0.98, "in_the_perfect_film": "Zn at 1.97 Å (4 O), In at 2.16 Å (5 O), In at 2.18 Å (6 O), In at 2.26 Å (6 O)", "moved_from_there_Å": 0.3, "in_the_perfect_film_in_r²SCAN": {"C_Q_MHz": 1.93, "η": 0.74}, "C_Q_MHz": {"r²SCAN": -5.75, "LAK": -6.08, "HSE06": -5.67}, "η": {"r²SCAN": 0.33, "LAK": 0.29, "HSE06": 0.38}}, {"nucleus": "¹¹⁵In of atom 13", "is": "a metal with a share of the trapped electrons", "neighbours": "O at 2.12, 2.25, 2.26 and 2.30 Å; nearest metal Zn at 2.90 Å", "from_the_defect_Å": 2.6, "in_the_perfect_film": "O at 2.05, 2.06, 2.16, 2.17 and 2.26 Å; nearest metal Zn at 2.97 Å", "moved_from_there_Å": 0.94, "s_electrons_gained_in_r²SCAN": 0.18, "in_the_perfect_film_in_r²SCAN": {"C_Q_MHz": 186, "η": 0.81}, "C_Q_MHz": {"r²SCAN": -151, "LAK": -157, "HSE06": -162}, "η": {"r²SCAN": 0.86, "LAK": 0.77, "HSE06": 0.82}}], "other_atoms_within_4_Å": {"columns": "the atom (and its neighbours), its distance from the defect in Å, C_Q in MHz in the perfect film in r²SCAN, the same here in r²SCAN, LAK and HSE06, and η here in r²SCAN", "rows": ["O 89 (InZn3) 1.99 2.60 -2.51 -2.33 -2.34 0.08", "Zn 58 (4 O) 2.61 26.5 33.1 34.0 33.4 0.25", "In 29 (6 O) 2.62 166 186 183 197 0.89", "In 3 (6 O) 2.63 -212 -224 -222 -234 0.39", "O 111 (In3Ga) 2.67 3.22 3.16 3.02 3.16 0.34", "O 92 (In3Zn) 2.71 2.43 2.61 2.38 2.76 0.73", "Zn 65 (4 O) 2.71 13.2 17.8 18.3 18.4 0.71", "O 103 (In3) 2.76 6.00 6.03 5.60 6.36 0.46", "O 154 (In2Zn2) 2.76 0.74 -1.95 1.85 -2.04 0.98", "O 132 (InGaZn2) 2.81 -2.48 2.14 1.93 2.32 0.83", "Zn 54 (4 O) 3.14 20.9 25.8 26.4 26.5 0.87", "Zn 66 (4 O) 3.26 -24.2 -23.0 -23.3 -23.8 0.39", "In 0 (5 O) 3.29 -191 -196 -194 -209 0.93", "O 165 (In3Zn, was In2Zn) 3.45 1.87 1.53 1.37 1.69 0.52", "O 75 (InGaZn) 3.82 5.76 5.57 5.29 5.73 0.23", "O 157 (In3) 3.83 4.21 4.31 3.84 4.67 0.25", "Zn 62 (4 O) 3.99 27.0 25.4 25.8 26.1 0.43"]}, "run_times": ["r²SCAN ground state, with core levels and field gradients, in VASP, 2 runs (171 to 172 atoms): 575 to 623 s each on 16 vCPUs (AMD EPYC, Intel Xeon).", "LAK ground state, with core levels and field gradients, in VASP (172 atoms): 1,158 s on 16 vCPUs (Intel Xeon).", "HSE06 ground state, with core levels and field gradients, in VASP (172 atoms): 3,064 s on 16 vCPUs (Intel Xeon)."]}